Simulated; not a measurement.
{"reaction": "[Mo(OEt)5]2 → 2 Mo(OEt)5", "what": "Splitting the dimer of pentaethoxomolybdenum, in the gas", "ligands": {"OEt": "ethoxo"}, "about": "Each species is calculated as one uncharged molecule in vacuum, in its lowest form found, whatever its form in a real solid, liquid or vapour. Molecules are chosen to fill series, and some have never been made.", "series": ["Splitting the dimer of M(OEt)5, in the gas", "Splitting the dimer of MoZ5, in the gas"], "method": {"program": "The DFT code, in Gaussian basis sets, with all electrons and scalar relativity (X2C).", "structures": "Shapes, conformers and spins were searched with the learned potential OrbMol-v2. The lowest few of each spin were then relaxed in PBE0-D3(BJ), which also gave the harmonic vibrations. That used x2c-TZVPPall on C and H, and the energies' basis on other atoms.", "energies": "Single points on those structures, each with a search for lower electronic states, in x2c-TZVPPall (quadruple zeta from K on) with added diffuse functions, and with no counterpoise correction. Open shells are unrestricted, and so is a singlet where that lowers it. Each species has the spin that is lowest in ωB97M-V, which is the main method. ωB97M(2) is a double hybrid. Its second-order term can fail badly for a partly filled d shell, above all in the first row.", "thermal_terms": "An ideal gas at 1 bar, of rigid rotors with PBE0-D3(BJ)'s unscaled harmonic vibrations. The entropy of modes under about 100 cm⁻¹ is damped by Grimme's formula. Only one conformer counts, so entropies and free energies of floppy molecules are rough. All the methods share these terms, and the spin–orbit shift.", "charges_and_bond_orders": "Intrinsic charges and spin populations come from the DFT code's own form of intrinsic atomic orbitals, and bond orders are Wiberg–Mayer indices in similar orbitals.", "spin_orbit_coupling": "Its shift is that of self-consistent two-component PBE0, in a triple-zeta basis with spin–orbit core potentials on heavy atoms. A light degenerate radical has its first-order lowering instead, and a free F, Cl or Br atom has its hydride's shift plus that lowering (an atom's from the DFT code's built-in PBE atom)."}, "check_against_measurements": "This reaction counts as unchecked, as the check had too few cases like it. On 20 measured enthalpies of splitting dimers (halides of Li, Na, K, Al, Ga, In, Sn and Fe, and Al2Me6), ωB97M-V is off by a mean of 5 kJ/mol (3.1%), and passes the marks that were set beforehand.", "check_of_the_search": "Of 139 random reactions that were searched again, with 2.5 times the effort and other random starts, 0 of 263 species and 2 of 32 saddles came out over 4 kJ/mol lower. The largest fall in a barrier was 41 kJ/mol (13%). The reaction enthalpies moved by a mean of 0.1 kJ/mol (0.04%). That leaves out 1 whose repeat hadn't ended.", "doubts": ["Some of these results are doubtful; see the notes after them."], "products_less_reactants": {"enthalpy_at_298_K_kJ_per_mol": {"ωB97M-V": 142.3, "PBE0-D3(BJ)": 110.5, "r²SCAN-D4": 130.5, "ωB97M(2)": 143.9}, "agreement": "The 4 values agree on its sign. They span 33 kJ/mol, or 23% of ωB97M-V's.", "its_parts_kJ_per_mol": {"ωB97M-V electronic energy": 147.8, "spin–orbit shift": -0.1, "PBE0-D3(BJ) zero-point energy": -5.8, "heating to 298 K": 0.3}, "PBE0-D3(BJ)_entropy_at_298_K_J_per_mol_K": 252, "ωB97M-V_Gibbs_energy_at_1_bar_kJ_per_mol": {"298 K": 67, "500 K": 18, "700 K": -29}, "D3(BJ)_dispersion's_part_of_PBE0's_value_kJ_per_mol": 56.8}, "ceilings_on_the_rate": {"method": "A rough ceiling, as no path was searched: the equilibrium constant, times the rate at which the two products would rejoin if every collision of hard spheres 5 Å across did so, and at most kT/h. A barrier to rejoining, a change of spin or the need to line up makes the real rate lower, perhaps by powers of ten. It's the forward rate alone, in the high-pressure limit, so a small molecule at a reactor's pressure can be far slower, and a surface far faster. The rates aren't checked against measurements, and an error of 10 kJ/mol changes one 8-fold at 300 °C. The methods share their entropies, whose error can be tenfold too, and isn't in the spread.", "200 °C": {"log10_of_the_rate_per_s": {"ωB97M-V": 6.5, "PBE0-D3(BJ)": 10.0, "r²SCAN-D4": 7.8, "ωB97M(2)": 6.3}, "spread_across_methods_in_powers_of_ten": 3.7, "in_ωB97M-V": {"set_by": "the products' parting", "ΔH_kJ_per_mol": 140, "log10_of_the_prefactor_of_exp(−ΔH/RT)_per_s": 21.9}}, "300 °C": {"log10_of_the_rate_per_s": {"ωB97M-V": 9.1, "PBE0-D3(BJ)": 12.0, "r²SCAN-D4": 10.2, "ωB97M(2)": 8.9}, "spread_across_methods_in_powers_of_ten": 3.0, "in_ωB97M-V": {"set_by": "the products' parting", "ΔH_kJ_per_mol": 138, "log10_of_the_prefactor_of_exp(−ΔH/RT)_per_s": 21.7}}, "400 °C": {"log10_of_the_rate_per_s": {"ωB97M-V": 10.9, "PBE0-D3(BJ)": 13.1, "r²SCAN-D4": 11.8, "ωB97M(2)": 10.8}, "spread_across_methods_in_powers_of_ten": 2.4, "at the cap that kT/h sets": ["PBE0-D3(BJ)"], "in_ωB97M-V": {"set_by": "the products' parting", "ΔH_kJ_per_mol": 137, "log10_of_the_prefactor_of_exp(−ΔH/RT)_per_s": 21.5}}}, "species": [{"species": "[Mo(OEt)5]2", "name": "pentaethoxomolybdenum dimer", "formula": "C20H50Mo2O10", "spin": "triplet", "⟨S²⟩_in_ωB97M-V": 2.007, "spins_tried": ["singlet", "triplet"], "electronic_energies_of_other_low_spins_over_this_one_kJ_per_mol": {"broken-symmetry singlet (a mixture of spins, with ⟨S²⟩ = 1.00 in ωB97M-V)": {"ωB97M-V": 0.1, "PBE0-D3(BJ)": -0.8, "r²SCAN-D4": -1.1, "ωB97M(2)": -0.3}}, "starts_relaxed": {"by the learned potential": 142, "by DFT, until clearly higher": 7}, "in_PBE0-D3(BJ)": {"bonds_to_the_centre": [{"ligand": "OEt", "count": 4, "distances_Å": {"Mo–O": 1.872}, "bond_order": 0.93, "relaxed_force_constant_N_per_m": 291, "ligand's_intrinsic_charge_e": -0.3}, {"ligand": "OEt", "count": 2, "distances_Å": {"Mo–O": 1.887}, "bond_order": 0.9, "relaxed_force_constant_N_per_m": 338, "ligand's_intrinsic_charge_e": -0.34}, {"ligand": "OEt", "count": 2, "distances_Å": {"Mo–O": 1.916}, "bond_order": 0.83, "relaxed_force_constant_N_per_m": 268, "ligand's_intrinsic_charge_e": -0.39}, {"ligand": "OEt", "count": 2, "binds": "bridging", "distances_Å": {"Mo–O": [2.073, 2.125]}, "sum_of_those_bonds'_orders": 0.82, "ligand's_intrinsic_charge_e": -0.4}], "angles_degrees": {"O–Mo–O": [76, 85, 86, 88, 89, 90, 91, 92, 94, 98, 99, 168, 169, 171]}, "distance_between_the_centres_Å": 3.317, "bond_order_between_the_centres": 0.0, "centre's_charge_e": {"intrinsic": 1.75, "Bader": 2.66}, "centre's_intrinsic_spin_population": 0.91, "dipole_moment_D": 0.05, "highest_filled_level_eV": -5.51, "orbital_gap_eV": 3.44, "zero_point_energy_kJ_per_mol": 1857.5, "entropy_at_298_K_J_per_mol_K": 1092, "strongest_harmonic_infrared_bands_[cm⁻¹,km/mol]": [[487, 399], [563, 360], [1092, 498], [1148, 700], [3128, 389]], "atoms_Å": "Mo 0.000 0.000 0.000; C -4.116 1.020 0.050; C -2.978 0.168 0.564; O -1.821 0.390 -0.184; H -5.018 0.836 0.637; H -3.870 2.081 0.119; H -4.331 0.787 -0.994; H -3.228 -0.896 0.505; H -2.772 0.397 1.618; C 2.907 2.215 -1.472; C 1.712 2.355 -0.556; O 0.683 1.481 -0.949; H 3.298 1.198 -1.429; H 3.699 2.904 -1.170; H 2.631 2.439 -2.504; H 1.321 3.379 -0.594; H 2.010 2.151 0.479; C 3.972 -0.898 1.161; C 2.497 -1.146 1.387; O 1.747 -0.609 0.345; H 4.300 -1.354 0.225; H 4.181 0.172 1.113; H 4.558 -1.328 1.976; H 2.173 -0.688 2.331; H 2.298 -2.222 1.454; C -0.929 2.119 3.541; C -0.540 2.069 2.081; O -0.075 0.791 1.744; H -1.726 1.403 3.752; H -0.075 1.871 4.174; H -1.282 3.117 3.811; H 0.244 2.811 1.879; H -1.394 2.337 1.446; C -1.835 -2.566 2.728; C -0.497 -2.372 2.053; O -0.651 -1.887 0.730; H -2.457 -3.249 2.151; H -2.357 -1.615 2.834; H -1.689 -2.990 3.724; H 0.051 -3.318 2.017; H 0.099 -1.651 2.616; Mo -0.781 -3.076 -0.963; C 3.322 -4.116 -1.115; C 2.184 -3.235 -1.576; O 1.044 -3.459 -0.803; H 4.212 -3.928 -1.719; H 3.059 -5.171 -1.207; H 3.566 -3.916 -0.070; H 2.450 -2.176 -1.497; H 1.946 -3.433 -2.629; C -3.641 -5.351 0.538; C -2.451 -5.459 -0.389; O -1.441 -4.562 -0.003; H -4.062 -4.345 0.497; H -4.417 -6.063 0.246; H -3.349 -5.564 1.568; H -2.036 -6.473 -0.357; H -2.764 -5.261 -1.421; C -4.772 -2.310 -2.114; C -3.309 -2.018 -2.363; O -2.533 -2.482 -1.305; H -5.110 -1.827 -1.195; H -4.940 -3.384 -2.018; H -5.380 -1.938 -2.941; H -2.973 -2.503 -3.290; H -3.152 -0.939 -2.477; C 0.133 -5.174 -4.520; C -0.253 -5.140 -3.059; O -0.722 -3.867 -2.710; H 0.926 -4.452 -4.726; H -0.723 -4.923 -5.148; H 0.489 -6.167 -4.801; H -1.033 -5.888 -2.863; H 0.604 -5.411 -2.429; C 0.981 -0.462 -3.713; C -0.335 -0.697 -3.010; O -0.137 -1.190 -1.696; H 1.596 0.237 -3.148; H 1.528 -1.397 -3.833; H 0.801 -0.041 -4.705; H -0.908 0.233 -2.951; H -0.925 -1.429 -3.566"}}, {"species": "Mo(OEt)5", "name": "pentaethoxomolybdenum", "formula": "C10H25MoO5", "spin": "doublet", "⟨S²⟩_in_ωB97M-V": 0.754, "starts_relaxed": {"by the learned potential": 60, "by DFT, until clearly higher": 2}, "in_PBE0-D3(BJ)": {"bonds_to_the_centre": [{"ligand": "OEt", "count": 2, "distances_Å": {"Mo–O": 1.88}, "bond_order": 0.9, "relaxed_force_constant_N_per_m": 349, "ligand's_intrinsic_charge_e": -0.34}, {"ligand": "OEt", "count": 1, "distances_Å": {"Mo–O": 1.926}, "bond_order": 0.8, "relaxed_force_constant_N_per_m": 304, "ligand's_intrinsic_charge_e": -0.4}, {"ligand": "OEt", "count": 1, "distances_Å": {"Mo–O": 1.845}, "bond_order": 0.95, "relaxed_force_constant_N_per_m": 385, "ligand's_intrinsic_charge_e": -0.29}, {"ligand": "OEt", "count": 1, "distances_Å": {"Mo–O": 1.916}, "bond_order": 0.82, "relaxed_force_constant_N_per_m": 322, "ligand's_intrinsic_charge_e": -0.38}], "angles_degrees": {"O–Mo–O": [86, 87, 88, 94, 97, 117, 120, 123, 169]}, "centre's_charge_e": {"intrinsic": 1.74, "Bader": 2.59}, "centre's_intrinsic_spin_population": 0.91, "dipole_moment_D": 1.31, "highest_filled_level_eV": -5.5, "orbital_gap_eV": 3.5, "zero_point_energy_kJ_per_mol": 925.9, "entropy_at_298_K_J_per_mol_K": 672, "strongest_harmonic_infrared_bands_[cm⁻¹,km/mol]": [[580, 306], [1092, 664], [1121, 245], [1128, 240], [3127, 182]], "atoms_Å": "Mo 0.000 0.000 0.000; C -3.507 -1.308 -0.780; C -2.211 -1.298 -1.556; O -1.430 -0.173 -1.208; H -4.130 -2.150 -1.091; H -3.309 -1.405 0.289; H -4.065 -0.385 -0.947; H -1.648 -2.216 -1.372; H -2.408 -1.221 -2.630; C -1.305 -3.045 2.071; C 0.034 -2.633 1.498; O -0.131 -1.895 0.316; H -1.877 -3.622 1.341; H -1.882 -2.161 2.347; H -1.168 -3.658 2.964; H 0.626 -3.524 1.257; H 0.591 -2.052 2.241; C 0.957 1.986 2.953; C -0.393 1.406 2.602; O -0.259 0.213 1.852; H 1.563 1.256 3.494; H 1.488 2.281 2.046; H 0.838 2.870 3.583; H -0.983 2.133 2.039; H -0.946 1.139 3.508; C 2.070 -1.383 -2.621; C 2.461 -1.158 -1.180; O 1.738 -0.082 -0.613; H 1.016 -1.660 -2.692; H 2.233 -0.480 -3.212; H 2.665 -2.191 -3.051; H 2.275 -2.058 -0.587; H 3.521 -0.901 -1.099; C 0.277 2.708 -2.408; C -0.718 2.638 -1.269; O -0.224 1.893 -0.189; H -0.110 3.338 -3.213; H 1.226 3.126 -2.067; H 0.468 1.713 -2.815; H -1.652 2.183 -1.621; H -0.950 3.646 -0.908"}}], "notes_on_the_results": {"doubts": ["The methods disagree on the spin of [Mo(OEt)5]2: the broken-symmetry singlet (a mixture of spins, with ⟨S²⟩ = 1.00 in ωB97M-V) is lower in r²SCAN-D4. Every value is for the triplet."], "remarks": ["The dimer is bridged by 2 OEt."]}, "run_times": ["search over shapes, conformers and spins, with the learned potential OrbMol-v2, 2 runs (41 to 82 atoms): 675 to 7,047 s each on 4 vCPUs (AMD EPYC).", "PBE0-D3(BJ) relaxations and vibrations, in the DFT code (82 atoms): 1,523 s on one H200.", "single points in four functionals, with PBE0's charges and bond orders, in the DFT code (82 atoms): 184 s on one H100.", "single points in four functionals, with PBE0's charges and bond orders, in the DFT code (82 atoms): 143 s on one H200.", "PBE0-D3(BJ) relaxations and vibrations, in the DFT code (41 atoms): 2,056 s on 16 vCPUs (AMD EPYC).", "single points in four functionals, with PBE0's charges and bond orders, in the DFT code (41 atoms): 550 s on 16 vCPUs (AMD EPYC).", "PBE0 single points without and with spin–orbit coupling, in the DFT code (82 atoms): 4,293 s on 32 vCPUs (Intel Xeon).", "PBE0 single points without and with spin–orbit coupling, in the DFT code (41 atoms): 319 s on 16 vCPUs (AMD EPYC)."]}